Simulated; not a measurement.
{"formula": "MgZn7O8", "space_group": "Cm", "property": "point defect", "of": {"defect": "interstitial Zn"}, "method": {"name": "DD-RSH-CAM supercell at one k-point, with the atoms held where r²SCAN left them after a search in PBEsol, and corrected for its size", "program": "VASP 6.6.1, with our DFT code for the band gap and the permittivities, and pydefect 0.10.1 for the correction", "known_error": "This sort of defect wasn't checked systematically, but donors' levels deeper than 0.1 eV were 0.4 eV from measured ones on average, and anion vacancies' 0.2 eV."}, "notes": ["Charges from +2 to 0 were calculated, in a supercell of 64 atoms whose images lie 10.0 Å apart. There, at one mean-value k-point, away from Γ, VASP relaxed five defect structures with PBEsol, and then, with r²SCAN, the best at each charge that the defect held. A relaxation stops, often at its first step in the second functional, once it is predicted to gain under 4 meV more in the first or 8 meV in the second, and that gain is counted. One that runs out of steps may have up to 50 meV left. The size correction (after Kumagai and Oba) uses a static permittivity of 8.2 to 9.1 by axis.", "Only its likeliest places were calculated, so a lower one may have been missed.", "The remaining notes are on the crystal's structure and ground state.", "The gap of an oxide of Zn, Cd, In or tetravalent Sn in r²SCAN is often half the real one."], "caution": "Some of these results are doubtful; see the notes after them.", "structure": {"cell": {"a": 10.398, "b": 6.478, "c": 7.649, "beta": 132.82}, "sites": [["Mg", "2a", 0, 0, 0], ["Zn", "2a", 0.0854, 0, 0.6678], ["Zn", "2a", 0.5023, 0, 0.0019], ["Zn", "2a", 0.5832, 0, 0.6656], ["Zn", "4b", 0.2499, 0.2514, 0.4994], ["Zn", "4b", 0.3349, 0.2482, 0.167], ["O", "2a", 0.1894, 0, 0.9999], ["O", "2a", 0.2754, 0, 0.6672], ["O", "2a", 0.6926, 0, 0.0006], ["O", "2a", 0.775, 0, 0.6682], ["O", "4b", 0.0245, 0.2493, 0.166], ["O", "4b", 0.441, 0.2505, 0.5001]], "relaxed_in": "r²SCAN", "starting_structure": "an ordered model of a disordered alloy, made by putting other elements into a structure from the Materials Project or the Crystallography Open Database and relaxing it with the learned potential PET-OMat"}, "values": {"stable_charges": null, "transition_levels": null}, "ground_state": {"method": "r²SCAN", "program": "our DFT code", "energy_above_hull_meV_per_atom": 12, "magnetic_order": "none"}, "notes_on_the_results": {"notes": ["VASP then ran DD-RSH-CAM on two of the defect's structures and on the perfect cell, with the atoms held. Those are the states that were stable in r²SCAN or might become so, and the hybrid hasn't tested any other charge. The valence-band top is the perfect cell's highest level, moved by r²SCAN's step from its k-point to the true top, and the gap of 4.4 eV is DD-RSH-CAM's by our DFT code. DD-RSH-CAM's share of exact exchange falls from 100% at short range to 25% at long range, which is the inverse of the crystal's electronic permittivity, and is half way between at 0.3 Å.", "Its levels in DD-RSH-CAM aren't settled, since at a charge of +1 a carrier has a wide orbital, which in so small a cell gains up to 0.5 eV too much by exchange with itself.", "Counting from the valence-band top, the study from r²SCAN's energies, in HSE06's gap of 2.8 eV, has (+2/+1) shallow, about 0.18 eV from the conduction-band bottom by a hydrogen-like model; (+1/0) shallow, about 0.044 eV from the conduction-band bottom by a hydrogen-like model.", "These further numbers aren't settled. By DD-RSH-CAM's own states, at +2 and +1, (+2/+1) lies 0.42 eV below the conduction-band bottom. The energy of so spread an electron depends on the cell. At its one k-point, the perfect crystal's lowest empty level lies 0.94 eV above the conduction-band bottom, and the electron gains up to 0.48 eV by exchange with itself."]}, "run_times": {"this_property": ["Our DFT code, r²SCAN DFPT permittivity and Born charges with their ground state (16 atoms, 96 k-points, 336-point k-mesh for the density and further k-points of its own for the field's response): 5.1 min on 4 vCPUs (AMD EPYC).", "Our DFT code, RPA@r²SCAN dielectric matrix at one q-point with its ground state (16 atoms, 3 k-points, 788 empty bands, 150 eV screening cutoff): 14 s on 16 vCPUs (AMD EPYC).", "Our DFT code, DD-RSH-CAM single point (16 atoms, 45 k-points): 69 s on 16 vCPUs (AMD EPYC).", "Our DFT code, r²SCAN single point (16 atoms, 45 k-points): 9 s on 4 vCPUs (AMD EPYC 9R45).", "Our DFT code, HSE06 single point (16 atoms, 45 k-points): 49 s on 16 vCPUs (Intel Xeon 6975P-C).", "Our DFT code, r²SCAN single point with band energies (16 atoms, 100 k-points, bands at 4 k-points): 26 s on 4 vCPUs (Intel Xeon 6975P-C).", "Our DFT code, r²SCAN DFPT Γ-point phonons, permittivity and Born charges with their ground state (16 atoms, 96 k-points, 336-point k-mesh for the density and further k-points of its own for the field's response): 19 min on 4 vCPUs (Intel Xeon Platinum 8488C).", "pydefect, finite-size charge corrections, 6 runs: 2 to 3 s each on 4 vCPUs (AMD EPYC), summing to 15 s.", "Its runs, timed or not, include those on the perfect crystal, and the semilocal search for the defect's structures."]}}